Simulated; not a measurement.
{"formula": "RbCeCdTe3", "space_group": "Cmcm", "property": "effective masses", "method": {"name": "r²SCAN+rVV10 without spin–orbit coupling or phonons, as the bare bands' conductivity masses, averaged over each edge's carriers at 300 K", "program": "The DFT code and BoltzTraP2 26.3.1"}, "notes": ["A carrier's mass is the harmonic mean over directions.", "The distance to the next band is the least at one k-point, among the states within 0.1 eV of the edge.", "The masses are averaged over magnetic domains.", "Spin–orbit coupling on its heavy atoms can change the masses markedly.", "The moments are held in their order, which a real crystal may have lost at 300 K. Another order, even of nearly the same energy, can halve or double a heavy mass.", "Values are capped at 50 mₑ. A heavier mass is only rough, and the interpolation's noise can make it far too light.", "The remaining notes are on the crystal's structure and ground state.", "r²SCAN leaves the 4f electron of trivalent Ce at the Fermi level, which can make an insulator a metal. A partly filled 4f shell has several states in r²SCAN, and a calculation can end in one that is up to 0.1 eV per atom above the lowest.", "r²SCAN+rVV10 can choose the wrong magnetic order, or give one to a crystal that really has none."], "caution": "Some of these results are doubtful; see the notes after them.", "structure": {"cell": {"a": 4.613, "b": 15.912, "c": 12.066}, "sites": [["Rb", "4c", 0, 0.2496, 0.25], ["Ce", "4a", 0, 0, 0], ["Cd", "4c", 0, 0.5372, 0.25], ["Te", "4c", 0, 0.9281, 0.25], ["Te", "8f", 0, 0.3663, 0.5558]], "relaxed_in": "r²SCAN+rVV10", "starting_structure": "a calculated one from the Open Quantum Materials Database"}, "values": {"electron_mass_mₑ": 21, "electron_masses_by_direction_mₑ": {"along a": 12, "along c": 21, "along b": "over 50"}, "electron_density_of_states_mass_mₑ": 22, "effective_density_of_conduction_states_at_300_K_per_cm3": 2.6e+21, "distance_to_the_next_conduction_band_of_its_spin_eV": 0.0, "hole_mass_mₑ": "over 50", "hole_masses_by_direction_mₑ": {"along a": "over 50", "along c": "over 50", "along b": "over 50"}, "hole_density_of_states_mass_mₑ": 29, "effective_density_of_valence_states_at_300_K_per_cm3": 4e+21, "distance_to_the_next_valence_band_of_its_spin_eV": 0.0}, "ground_state": {"method": "r²SCAN+rVV10", "program": "dft", "energy_above_hull_meV_per_atom": 0, "magnetic_order": "antiferromagnetic"}, "notes_on_the_results": {"notes": ["Electrons: 12.4 mₑ along a, 20.9 along c and 87 along b, with a harmonic mean of 21.5. Their density-of-states mass, with all bands and valleys, is 22.2 mₑ. Two bands of one spin meet at the edge, to within 5 meV.", "Holes: 800 mₑ along a, 1800 along c and 5700 along b, with a harmonic mean of 1500. Their density-of-states mass, with all bands and valleys, is 29.2 mₑ. At the edge's own wavevector, the next band of its spin lies 0.01 eV lower. Among the states within 0.1 eV of the edge, that vertical distance falls to zero.", "The gap of these bands, 1.07 eV, is well under HSE06's, 2.42, so their edges may be other states than the real ones, or have other shapes.", "The conduction band may be cerium's 4f, which r²SCAN misplaces.", "The magnetic cell is twice as large as the crystal's primitive cell. That folds the bands, so the next band can be the same one, brought from another wavevector.", "A check of the slopes at some points suggests that the interpolation makes the electrons about 12% too heavy.", "The remaining notes are on the crystal's structure and ground state.", "Beside the open 4f shell of trivalent Ce, the gap in r²SCAN+rVV10 usually opens at the 4f levels, and one of this size was typically a third of HSE06's in our tests."], "on_the_method": {"known_error": "We have no test on magnets or on bands as narrow as its electrons' and holes', whose masses depend strongly on the functional, and whose real carriers often hop as small polarons."}}, "run_times": {"this_property": ["r²SCAN+rVV10 single point with band energies, 6 runs (24 atoms, 48 k-points, spin-polarised): from 2.7 min (bands at 2 k-points) to 14 min (bands at 320 k-points) on 16 vCPUs (Intel Xeon), summing to 43 min.", "BoltzTraP2, band interpolation and Boltzmann transport (24 atoms, 18 bands, 136 irreducible k-points): 4 s on 4 vCPUs (AMD EPYC).", "Together these used 11 vCPU-hours."]}}